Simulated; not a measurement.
{"formula": "KScGe2Br8", "space_group": "P-1", "property": "band gap", "method": {"name": "HSE06, without phonons or spin–orbit coupling, but for the values that name the coupling", "program": "dft", "known_error": "In our tests on 31 oxides and halides of Zn, Cd, Ga, In, Ge, Sn or Sb, HSE06's gap was nearly always narrower than the measured one, by 0.55 eV on average."}, "notes": ["Coordinates of k are in the reciprocal axes of the conventional cell."], "structure": {"cell": {"a": 6.263, "b": 7.408, "c": 8.291, "alpha": 92.64, "beta": 102.32, "gamma": 96.61}, "sites": [["K", "1a", 0, 0, 0], ["Sc", "1b", 0, 0, 0.5], ["Ge", "2i", 0.473, 0.618, 0.251], ["Br", "2i", 0.1466, 0.7067, 0.3821], ["Br", "2i", 0.2229, 0.2195, 0.3462], ["Br", "2i", 0.2568, 0.6177, 0.9677], ["Br", "2i", 0.3496, 0.0493, 0.7612]], "relaxed_in": "r²SCAN+rVV10", "starting_structure": "a calculated one from the Alexandria database"}, "values": {"band_gap_eV": 3.6, "gap_type": "indirect", "valence_top_at": "Γ", "conduction_bottom_at": "zone-boundary point k = (−0.5, 0.5, 0.5)", "least_direct_gap_eV": 3.73, "least_direct_gap_at": "zone-boundary point k = (0, 0.5, 0)", "band_gap_with_spin_orbit_eV": 3.55}, "ground_state": {"method": "r²SCAN+rVV10", "program": "dft", "energy_above_hull_meV_per_atom": 52, "band_gap_eV": 2.9, "magnetic_order": "none"}, "notes_on_the_results": {"notes": ["The gap with spin–orbit coupling is HSE06's, less the 0.05 eV that the coupling takes from the gap in r²SCAN on this structure."]}, "run_times": {"this_property": ["HSE06 single point with band energies (12 atoms, 30 k-points, bands at 8 k-points): 39 s on 16 vCPUs (Intel Xeon).", "r²SCAN single point (12 atoms, 30 k-points): 15 s on 4 vCPUs (Intel Xeon).", "r²SCAN single point (12 atoms, 112 k-points): 13 s on 16 vCPUs (Intel Xeon).", "r²SCAN single point with band energies, 2 runs (12 atoms, 30 k-points): 10 s (bands at 89 k-points) and 12 s (bands at 131 k-points) on 16 vCPUs (Intel Xeon).", "r²SCAN single point with band energies (12 atoms, 30 k-points, bands at 15 k-points): 16 s on 4 vCPUs (Intel Xeon).", "r²SCAN+SOC single point with band energies (12 atoms, 30 k-points, with a search for the band edges over many further k-points): 13 s on 16 vCPUs (Intel Xeon).", "Together these used 25 vCPU-minutes.", "Of these, the runs added for a study of the band edges with spin–orbit coupling (methods run: r²SCAN, r²SCAN+SOC) used 15 vCPU-minutes.", "A calculation may also rest on runs that weren't added for it."]}}